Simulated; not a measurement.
{"formula": "CsPuGeS4", "space_group": "P-1", "property": "refractive index and optical absorption", "method": {"name": "r²SCAN+rVV10 by independent particles, moved to HSE06's gap, without excitons, local fields, phonons or spin–orbit coupling", "program": "dft", "known_error": "We have no test on magnets, and in our tests on 54 other crystals with direct gaps over 1.2 eV, it missed the refractive index measured below the gap by 3% on average."}, "notes": ["Spin–orbit coupling, which is left out, splits a partly filled f shell, and may change the gap and this spectrum markedly.", "The onsets share the error of HSE06's gap. We have no test on such magnets, and in our tests on four magnetic dioxides of actinides HSE06 missed the measured gap by 0.3 eV on average.", "The remaining notes are on the crystal's structure and ground state.", "A partly filled 5f shell has several states in r²SCAN, and a calculation can end in one that is up to 0.1 eV per atom above the lowest, with another gap and another ranking of the magnetic orders. An order of the 5f electrons can distort a crystal far more here than it really does: in our tests it strained a cubic one by 3.5%.", "r²SCAN puts the filled 5f levels of plutonium too high and the empty ones too low, so the real gap may be much wider than r²SCAN's.", "With spin–orbit coupling a gap in r²SCAN+rVV10 is usually too narrow, so it needn't be nearer the real one than the gap without.", "r²SCAN+rVV10 can choose the wrong magnetic order, or give one to a crystal that really has none."], "caution": "Some of these results are doubtful; see the notes after them.", "structure": {"cell": {"a": 6.565, "b": 6.762, "c": 9.338, "alpha": 89.41, "beta": 71.04, "gamma": 83.78}, "sites": [["Cs", "2i", 0.2374, 0.2513, 0.0595], ["Pu", "2i", 0.2673, 0.2913, 0.5473], ["Ge", "2i", 0.2838, 0.7496, 0.3305], ["S", "2i", 0.0776, 0.7227, 0.5696], ["S", "2i", 0.0799, 0.7668, 0.1851], ["S", "2i", 0.4731, 0.5172, 0.7149], ["S", "2i", 0.4902, 0.9926, 0.3097]], "relaxed_in": "r²SCAN+rVV10", "starting_structure": "a calculated one from the Alexandria database"}, "values": {"refractive_index_at_long_wavelengths": 2.11, "electronic_permittivity": 4.44, "refractive_index_at_589_nm": 2.18, "refractive_index_at_589_nm_by_polarisation": {"at 31° from c": 2.1, "at 18° from b": 2.19, "at 8° from a": 2.24}, "birefringence_at_long_wavelengths": 0.106, "birefringence_at_589_nm": 0.134, "abbe_number": 18, "onset_of_direct_absorption_at_1_per_μm_eV": 2.91, "onset_above_band_gap_eV": 0.01, "onset_of_direct_absorption_at_10_per_μm_eV": 4.55, "direct_absorption_at_589_nm_per_μm": 0, "efficiency_of_an_ideal_solar_cell_0.5_μm_thick_by_direct_absorption_percent": 5.4}, "ground_state": {"method": "r²SCAN+rVV10", "program": "dft", "energy_above_hull_meV_per_atom": 0, "magnetic_order": "ferromagnetic", "kind_of_order_is_decided_in_this_method": false}, "notes_on_the_results": {"notes": ["Every transition is moved up by 2.06 eV, which makes the least direct gap 2.90 eV, as in HSE06. That is also its band gap.", "The transition across r²SCAN+rVV10's least direct gap, at Γ, is forbidden or nearly so: its Kane energy 2|p|²/m is under 0.01 eV. The first transition at that point whose mean Kane energy is 1 eV or more lies 2.40 eV higher.", "Some polarisation reaches 1 per μm at 2.90 eV, and at 3.21 eV all of them do, a spread of 0.31 eV. The first polarisation lies at 12° from a and the last at 34° from c, 75° apart.", "Up to 10 eV, the mean ε₂, smoothed by 0.1 eV, has peaks of 0.66 at 3.1 eV and 8.1 at 8.9 eV.", "Sunlight (AM1.5G) offers 2.4 mA/cm² above the band gap of 2.90 eV, of which a film 500 nm thick on a mirror, with no reflection at its front, absorbs 2.3. With only the radiative loss of a perfect absorber with that gap, a film's efficiency would be 5.4%. That is as uncertain as the absorption near the edge.", "The shift exceeds the gap that it corrects, so the strength of the absorption near the edge is uncertain. Where that absorption is strong, the index is uncertain too, even at long wavelengths. In a magnet one shift for all transitions is crude, and those within an ion's own shell, which colour many such crystals, are missing. With Pu, spin–orbit coupling could lower the edge by anything from almost nothing to about 1.2 eV, and no value from this spectrum is corrected for that. If p, d or f levels of Pu form a band edge, spin–orbit coupling mixes them, which can brighten a weak or forbidden transition, though not one that parity forbids, and can shrink the spread between polarisations. r²SCAN+rVV10 misplaces the f levels of Pu, so the transitions from or to them are unreliable.", "The remaining notes are on the crystal's structure and ground state.", "The crystal's relaxation began in space group P2_1/m with 14 atoms in the primitive cell, and didn't keep that symmetry.", "The ground state's moments on plutonium are the spins alone, without the orbital moments that spin–orbit coupling brings. The real moments on plutonium, and their order, may be quite different, or they may vanish.", "The magnetic order is undecided, since an order that lay near or below parallel spins in rougher runs has no final run on this structure."]}, "run_times": {"this_property": ["HSE06 single point with band energies, with its SCF unconverged, 2 runs (14 atoms, 18 k-points, bands at 7 k-points, spin-polarised): 1.8 to 2.9 min each on 16 vCPUs (Intel Xeon).", "PBEsol+U single point, 2 runs (14 atoms, 12 k-points, spin-polarised): 29 to 87 s each on 4 vCPUs (Intel Xeon).", "PBEsol+U search for the lowest filling of the orbitals (14 atoms, 12 k-points, spin-polarised, light settings): 2.3 min on 4 vCPUs (Intel Xeon).", "HSE06 single point with band energies (14 atoms, 18 k-points, bands at 7 k-points, spin-polarised): 10 min on 16 vCPUs (AMD EPYC).", "r²SCAN+rVV10 single point with independent-particle optics, 2 runs (14 atoms, 112 k-points, spin-polarised): 2.1 min (1 k-point for the optics, 46 empty bands) and 13 min (94 empty bands, k·p interpolation between the k-points) on 16 vCPUs.", "Together these used 8.2 vCPU-hours."]}}